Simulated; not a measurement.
{"material": "amorphous Zr₇₅Al₁₅Ta₁₀ oxide", "family": "amorphous high-κ oxides", "design": {"base": "Zr", "second": "Al", "second_percent": 15, "third": "Ta", "third_percent": 10, "fourth": null, "fourth_percent": 0, "nitrogen": 0}, "nominal_atomic_percent": {"Al": 5.04, "O": 66.39, "Ta": 3.36, "Zr": 25.21}, "method": "One cell of this glass, which learned potentials quenched from the melt and DFT then relaxed. One cell's values scatter about the glass's. Springs kept the hot anions from pairing. So fast a quench leaves more disorder than a real glass has, and the composition may really crystallise or unmix. VASP then calculated the cells in r²SCAN+rVV10 at one k-point, without spin. A cell counts as relaxed if no force is over 0.15 eV/Å. A learned potential proposes how the ions follow a strain or a field, and directions in which it slides are pinned. That can leave one cell's modulus a fifth too high. The moduli are Voigt's averages, an upper bound. Neighbours are counted within 1.32 times the cation's usual distance to its three nearest anions, and their means are over the cations. The mean bond length averages each kind of bond's median. The formation energy is from the elements' crystals and molecules, whose runs had their own cutoff and k-meshes, with no correction. The electrons' responses are plain r²SCAN's. The spectrum is of independent electrons on a finer mesh, with the empty bands raised by HSE06's shift. Tauc's line is fitted where α is 30,000 to 200,000 per cm, and no gap is given where it ends well below the cells' lowest transitions. The index is at 633 nm, from ε∞ in a finite field, with that spectrum's dispersion.", "check_against_measurements": {"summary": "Against measurements on dense films and bulk glasses of oxides and oxynitrides, this method's mean error, and its root-mean-square error in a change, were: density 1% low and 5% (45 cases); Young's modulus 18% low and 21% (29 cases); index 1% high and 3% (34 cases); dielectric constant κ 3% low and 37% (76 cases); Tauc gap 13% low and 23% (31 cases, and 1 with no value). Over amorphous materials of all sorts, they were 1% high and 2% for 50 bond lengths, and 1% high and 13% for 53 coordination numbers. No formation energy or thermal conductivity was compared.", "properties": {"density": {"bar": "met", "least_change_taken_as_resolved": "12%"}, "Young's modulus": {"bar": "missed, with an error in a change of 21% (23% among films), against a bar of 11% and 64% for predicting no change", "least_change_taken_as_resolved": "26%"}, "refractive index": {"bar": "missed, with an error in a change of 4.1% among films, against a bar of 3.5% and 19% for predicting no change", "least_change_taken_as_resolved": "7%"}, "dielectric constant κ": {"bar": "missed, with an error in a change of 37% (45% among films), against a bar of 15% and 90% for predicting no change", "least_change_taken_as_resolved": "57%"}, "Tauc gap": {"bar": "missed, with an error in a change of 23%, against a bar of 9% and 39% for predicting no change", "least_change_taken_as_resolved": "26%"}, "mean bond length": {"bar": "missed, with an error in a change of 2.7% among films, against a bar of 2% and 22% for predicting no change", "least_change_taken_as_resolved": "4%"}, "mean coordination number": {"bar": "missed, with an error in a change of 13% (15% among films), against a bar of 10% and 69% for predicting no change", "least_change_taken_as_resolved": "17%"}}}, "known_limit": "In the comparison with measurements, five of nine films with much La or Zr had a calculated κ of 1.6 to 1.8 times the measured one, though two of LaLuO₃ had a third too little. So a rise in κ that comes from adding either may not be real.", "atoms_in_the_cell": {"Al": 6, "O": 69, "Ta": 4, "Zr": 25}, "density_g_per_cm3": 5.731, "youngs_modulus_gpa": 156.928, "mean_coordination": 6.343, "mean_bond_length_angstrom": 2.088, "formation_energy_ev_per_atom": -3.508, "bulk_modulus_gpa": 145.757, "shear_modulus_gpa": 59.417, "failures": [], "structure_from_the_learned_potential": {"cubic_cell_side_angstrom": 10.772, "positions_angstrom": {"Al": [[8.715, 1.973, 4.073], [6.243, 3.578, 2.986], [6.956, 2.983, 6.092], [3.818, 8.336, 4.36], [4.516, 8.454, 1.218], [9.865, 0.68, 0.714]], "O": [[5.791, 3.489, 4.778], [1.196, 2.284, 9.569], [9.602, 7.858, 4.0], [7.487, 9.661, 0.694], [10.36, 1.562, 7.111], [8.501, 5.067, 10.153], [2.285, 7.554, 3.753], [2.221, 4.437, 1.095], [0.402, 5.989, 9.639], [3.551, 3.709, 9.691], [9.363, 0.348, 3.885], [8.688, 3.576, 6.319], [6.896, 10.748, 2.917], [7.822, 6.46, 5.375], [1.291, 0.202, 5.173], [10.201, 10.06, 1.789], [4.967, 9.577, 9.014], [2.886, 7.788, 0.857], [10.047, 0.329, 9.791], [1.689, 10.257, 10.518], [10.519, 4.347, 0.742], [6.92, 1.965, 7.58], [10.596, 4.185, 8.02], [3.71, 1.631, 7.953], [0.334, 7.058, 1.837], [3.07, 1.78, 0.931], [7.279, 10.715, 9.209], [6.629, 5.364, 3.419], [7.275, 8.262, 7.893], [4.382, 6.827, 8.171], [1.895, 2.734, 6.059], [7.371, 1.522, 5.131], [4.919, 7.385, 5.363], [0.073, 7.546, 6.208], [6.415, 4.56, 6.984], [10.384, 2.672, 4.39], [4.471, 9.95, 3.899], [7.52, 7.724, 2.538], [4.57, 7.531, 2.734], [2.017, 2.286, 3.25], [9.615, 9.679, 7.594], [6.188, 5.058, 9.297], [3.068, 9.099, 5.942], [2.239, 10.402, 8.09], [0.634, 5.183, 5.901], [2.204, 5.173, 8.154], [8.664, 2.815, 9.373], [10.65, 8.398, 10.398], [5.619, 7.803, 10.768], [4.579, 5.548, 0.752], [8.395, 5.574, 1.607], [9.275, 6.365, 7.754], [5.357, 1.986, 2.251], [5.055, 10.651, 6.559], [6.494, 3.871, 1.037], [1.606, 7.84, 8.215], [8.05, 7.433, 10.336], [3.981, 1.534, 4.701], [7.637, 9.299, 5.084], [4.293, 4.225, 2.877], [10.588, 1.976, 1.719], [8.253, 1.428, 0.764], [10.06, 5.252, 3.525], [1.96, 4.987, 3.659], [3.987, 4.806, 6.079], [4.625, 10.209, 1.252], [5.214, 1.604, 10.261], [1.972, 10.299, 2.527], [8.016, 3.063, 2.904]], "Ta": [[6.898, 8.817, 9.665], [8.362, 6.299, 3.443], [0.527, 6.166, 7.621], [0.044, 3.186, 6.319]], "Zr": [[8.757, 8.141, 6.46], [0.464, 9.55, 8.842], [1.202, 8.847, 1.199], [5.517, 0.768, 8.355], [8.612, 3.468, 0.75], [3.383, 3.494, 4.663], [6.395, 0.588, 0.933], [6.59, 5.92, 0.279], [3.188, 6.077, 2.213], [8.203, 4.604, 8.211], [0.576, 6.673, 4.365], [9.852, 6.531, 0.24], [4.368, 4.912, 8.14], [5.863, 5.71, 5.307], [4.382, 3.421, 0.774], [8.434, 9.468, 2.851], [3.529, 8.549, 7.78], [0.676, 3.788, 2.51], [3.64, 0.733, 2.692], [0.538, 0.697, 3.464], [2.717, 1.137, 9.794], [1.466, 4.212, 9.875], [2.908, 0.509, 6.245], [8.844, 1.102, 8.358], [6.185, 10.615, 4.868]]}}, "structure_relaxed_by_dft": {"cubic_cell_side_angstrom": 10.735, "positions_angstrom": {"Al": [[8.663, 1.992, 4.064], [6.189, 3.576, 2.974], [6.911, 3.015, 6.045], [3.75, 8.322, 4.401], [4.63, 8.404, 1.418], [9.866, 0.663, 0.712]], "O": [[5.702, 3.494, 4.767], [1.207, 2.214, 9.508], [9.594, 7.832, 3.763], [7.517, 9.654, 0.713], [10.3, 1.576, 7.052], [8.48, 5.056, 10.097], [2.257, 7.543, 3.742], [2.205, 4.368, 1.074], [0.403, 5.966, 9.57], [3.509, 3.655, 9.655], [9.298, 0.377, 3.83], [8.657, 3.606, 6.22], [6.853, 0.001, 2.923], [7.725, 6.543, 5.32], [1.138, 0.255, 5.227], [10.201, 10.006, 1.779], [5.007, 9.52, 9.015], [2.997, 7.839, 0.969], [10.068, 0.298, 9.766], [1.735, 10.197, 10.504], [10.465, 4.328, 0.725], [6.892, 2.022, 7.553], [10.533, 4.155, 7.987], [3.741, 1.672, 7.876], [0.57, 6.881, 1.786], [3.054, 1.734, 0.946], [7.278, 10.687, 9.174], [6.567, 5.34, 3.425], [7.216, 8.228, 7.902], [4.35, 6.773, 8.248], [1.887, 2.738, 6.023], [7.314, 1.537, 5.111], [4.789, 7.528, 5.665], [10.717, 7.522, 6.1], [6.399, 4.632, 6.882], [10.345, 2.679, 4.332], [4.499, 9.855, 3.852], [7.37, 7.738, 2.569], [4.585, 7.384, 2.911], [2.026, 2.266, 3.26], [9.62, 9.639, 7.621], [6.165, 4.951, 9.242], [2.919, 9.18, 5.823], [2.343, 10.341, 8.087], [0.633, 5.171, 5.868], [2.18, 5.107, 8.099], [8.65, 2.784, 9.355], [10.683, 8.338, 10.387], [5.652, 7.788, 0.117], [4.533, 5.543, 0.731], [8.326, 5.593, 1.578], [9.237, 6.341, 7.721], [5.33, 1.996, 2.253], [5.019, 10.446, 6.596], [6.456, 3.853, 1.023], [1.636, 7.791, 8.05], [8.057, 7.411, 10.304], [3.977, 1.465, 4.711], [7.639, 9.296, 5.088], [4.253, 4.203, 2.851], [10.58, 1.965, 1.696], [8.255, 1.406, 0.763], [9.978, 5.226, 3.492], [1.937, 4.96, 3.647], [3.938, 4.878, 6.014], [4.675, 10.163, 1.287], [5.166, 1.56, 10.217], [1.98, 10.249, 2.583], [7.958, 3.063, 2.886]], "Ta": [[6.874, 8.806, 9.691], [8.285, 6.304, 3.406], [0.533, 6.185, 7.566], [0.023, 3.207, 6.268]], "Zr": [[8.693, 8.14, 6.509], [0.574, 9.47, 8.819], [1.256, 8.81, 1.229], [5.518, 0.778, 8.312], [8.57, 3.45, 0.727], [3.374, 3.475, 4.639], [6.376, 0.623, 0.959], [6.557, 5.881, 0.235], [3.086, 6.064, 2.158], [8.177, 4.566, 8.172], [0.553, 6.646, 4.299], [9.854, 6.492, 0.235], [4.313, 4.87, 8.096], [5.768, 5.782, 5.269], [4.329, 3.422, 0.78], [8.399, 9.444, 2.812], [3.795, 8.522, 7.531], [0.659, 3.769, 2.499], [3.63, 0.72, 2.697], [0.519, 0.695, 3.467], [2.772, 1.118, 9.757], [1.42, 4.153, 9.799], [2.806, 0.53, 6.233], [8.869, 1.052, 8.35], [6.144, 10.571, 4.863]]}}, "run_times": ["melt and quench on the learned potential PET-MAD-S 1.6 (with VASP's single points, to correct its pressure), 6 runs (96 to 104 atoms): 3,567 to 4,162 s each on 4 vCPUs (Intel Xeon).", "r²SCAN+rVV10 relaxation in VASP, 6 runs (96 to 104 atoms): 355 to 1,704 s each on 16 vCPUs (AMD EPYC, Intel Xeon).", "r²SCAN response to a field in VASP, 4 runs (96 to 98 atoms): 1,062 to 2,547 s each on 16 vCPUs (AMD EPYC, Intel Xeon).", "r²SCAN+rVV10 force constants in VASP, 4 runs (96 to 98 atoms): 428 to 668 s each on 16 vCPUs (AMD EPYC).", "r²SCAN+rVV10 elastic constants in VASP, 6 runs (96 to 104 atoms): 744 to 1,324 s each on 16 vCPUs (AMD EPYC, Intel Xeon).", "HSE06 levels in VASP, 4 runs (96 to 98 atoms): 163 to 339 s each on 16 vCPUs (AMD EPYC, Intel Xeon).", "r²SCAN optical spectrum in VASP, 4 runs (96 to 98 atoms): 504 to 1,095 s each on 16 vCPUs (AMD EPYC, Intel Xeon)."]}